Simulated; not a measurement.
{"formula": "Cs5Re3S7", "space_group": "Cm", "property": "relaxed structure and formation energy", "method": {"name": "r²SCAN+rVV10", "program": "our DFT code"}, "notes": ["A learned potential took the relaxation's first steps, and DFT finished it. No distortion of lower symmetry was looked for, except any that an order of spins or orbitals brings, so the crystal may be unstable against one.", "The values with spin–orbit coupling rest on a further run, with no atom moved. All the others leave it out. In our tests on six compounds, our DFT code and VASP differed by 0.01 eV per atom on average in the coupling's effect on the formation energy.", "The hull is built from a list of measured and predicted phases of these elements, in the same method. Most of those were relaxed by a learned potential and then loosely by DFT, which in a few left the potential's cell as it was.", "In our tests the cohesive energies of 22 transition metals missed by 0.4 eV per atom on average, and a compound carries its elements' errors in proportion.", "A label such as Cs1 counts that element's sites, in the structure's order.", "The formation energy is relative to bcc Cs, hcp Re and orthorhombic S₈.", "Our list of phases has no other structure of this formula, so none was compared.", "The gap in r²SCAN+rVV10 is typically 20 to 30% too narrow, by our tests."], "structure": {"cell": {"a": 18.668, "b": 10.921, "c": 10.875, "beta": 124.47}, "sites": [["Cs", "2a", 0, 0, 0], ["Cs", "2a", 0.0009, 0, 0.5882], ["Cs", "2a", 0.141, 0, 0.4422], ["Cs", "2a", 0.4749, 0, 0.9798], ["Cs", "4b", 0.1615, 0.286, 0.1604], ["Cs", "4b", 0.2927, 0.2814, 0.5847], ["Cs", "4b", 0.2911, 0.2674, -0.0008], ["Re", "2a", 0.3865, 0, 0.3941], ["Re", "2a", 0.6281, 0, 0.6313], ["Re", "4b", 0.0082, 0.38, 0.3918], ["Re", "4b", 0.0068, 0.3801, 0.6337], ["S", "2a", 0.2286, 0, 0.2401], ["S", "2a", 0.3928, 0, 0.621], ["S", "2a", 0.3957, 0, 0.1835], ["S", "2a", 0.6206, 0, 0.4], ["S", "2a", 0.6183, 0, 0.8447], ["S", "2a", 0.7856, 0, 0.7888], ["S", "4b", 0.0087, 0.2308, 0.8002], ["S", "4b", 0.0102, 0.2286, 0.2304], ["S", "4b", 0.1176, 0.2772, 0.6212], ["S", "4b", 0.3965, 0.2227, 0.4025]], "relaxed_in": "r²SCAN+rVV10", "before_relaxation": {"source": "a guess, made by putting other elements into another crystal's structure, and relaxing or resizing it with learned potentials", "space_group": "Cm", "cell": {"a": 18.98, "b": 11.068, "c": 11.055, "beta": 124.59}, "sites": [["Cs", "2a", 0, 0, 0], ["Cs", "2a", 0.0039, 0, 0.6008], ["Cs", "2a", 0.1359, 0, 0.4383], ["Cs", "2a", 0.4798, 0, 0.9856], ["Cs", "4b", 0.1652, 0.2781, 0.1594], ["Cs", "4b", 0.2961, 0.2782, 0.586], ["Cs", "4b", 0.298, 0.2689, 0.0014], ["Re", "2a", 0.3933, 0, 0.4025], ["Re", "2a", 0.6309, 0, 0.6339], ["Re", "4b", 0.0124, 0.382, 0.3983], ["Re", "4b", 0.0119, 0.3818, 0.6371], ["S", "2a", 0.2348, 0, 0.2574], ["S", "2a", 0.4004, 0, 0.6263], ["S", "2a", 0.4009, 0, 0.1928], ["S", "2a", 0.6225, 0, 0.4057], ["S", "2a", 0.6221, 0, 0.8455], ["S", "2a", 0.788, 0, 0.7878], ["S", "4b", 0.0114, 0.2328, 0.8026], ["S", "4b", 0.0148, 0.2345, 0.2325], ["S", "4b", 0.1206, 0.2796, 0.6237], ["S", "4b", 0.4024, 0.2197, 0.4093]]}}, "values": {"formation_energy_eV_per_atom": -1.086, "energy_above_hull_meV_per_atom": 0, "cohesive_energy_eV_per_atom": 4.38, "band_gap_eV": 1.83, "gap_is_direct": false, "least_direct_gap_eV": 1.86, "density_g_per_cm3": 5.26, "volume_Å3_per_atom": 30.47, "magnetic_order": "none", "formation_energy_with_spin_orbit_eV_per_atom": -1.071, "band_gap_with_spin_orbit_eV": 1.77, "least_direct_gap_with_spin_orbit_eV": 1.8, "dimensions_of_bonding": 3, "is_polar": true, "nearest_neighbours_Å": {"Re–S": 2.39, "Cs–S": 3.29}, "neighbours": {"Cs1": "6 S at 3.30 to 3.52 Å [CsS₆ octahedron, angles 85 to 96°]", "Cs2 and Cs7": "6 S at 3.36 to 3.68 Å", "Cs3": "6 S at 3.34 to 3.94 Å and 4 Cs (1 at 3.75, 2 at 3.86 and 1 at 3.97 Å)", "Cs4": "8 S (2 at 3.29 and 6 at 3.71 to 3.82 Å, the nearest two 136° apart) and 2 Cs at 3.70 Å", "Cs5": "6 S at 3.29 to 3.88 Å and 3 Cs (1 at 3.70, 1 at 3.71 and 1 at 3.81 Å)", "Cs6": "6 S at 3.31 to 3.57 Å", "Re1, Re2, Re3 and Re4": "5 S at 2.39 to 2.44 Å and 4 Re at 2.62 to 2.64 Å", "S1": "1 Re at 2.43 Å and 4 Cs (2 at 3.29, 1 at 3.40 and 1 at 3.52 Å)", "S2": "3 Re (1 at 2.40 and 2 at 2.43 Å) and 4 Cs (1 at 3.29, 2 at 3.50 and 1 at 3.94 Å)", "S3": "3 Re (1 at 2.39 and 2 at 2.42 Å) and 3 Cs (1 at 3.29 and 2 at 3.45 Å)", "S4 and S5": "3 Re at 2.43 to 2.44 Å and 5 Cs at 3.57 to 3.88 Å", "S6 and S7": "1 Re at 2.42 Å and 5 Cs at 3.30 to 3.77 Å", "S8": "1 Re at 2.43 Å and 5 Cs at 3.34 to 3.82 Å", "S9 and S10": "3 Re at 2.42 to 2.44 Å and 4 Cs at 3.51 to 3.76 Å"}, "lowest_mixture_of_other_formulas": [{"formula": "Cs2Re3S6", "space_group": "C2/c", "share_of_atoms": 0.66, "formation_energy_eV_per_atom": -0.947, "structure_is_by_analogy": true}, {"formula": "Cs2S", "space_group": "Pnma", "share_of_atoms": 0.32, "formation_energy_eV_per_atom": -1.279, "structure_is_from": "the Materials Project"}, {"formula": "Re", "share_of_atoms": 0.02}], "energy_above_that_mixture_meV_per_atom": -52}, "notes_on_the_results": {"notes": ["Through its 5 S, each Re shares edges with 4 Re. That count leaves out Cs.", "No moments survive from a start with parallel spins.", "The band gap is indirect, from a point near k = (0.05, 0.23, −0.02) to Γ. At their nearest, the two edges' k-points lie 0.14 Å⁻¹ apart. The least direct gap lies at Γ. Here k is in the reciprocal axes of the conventional cell."], "on_the_method": {"known_error": "On compounds with a large volume per atom in our tests, it missed measured formation enthalpies by 0.06 eV per atom and volumes by 1.7% on average. Its competing phases and elements may have used any of our builds. Put on one zero, their energies agreed within 0.13 meV per atom in nine of ten, but about one magnetic run in fifty ended in another state."}}, "run_times": {"relaxation_and_ground_state": ["The learned potential PET-MAD, first guess at the structure, which DFT may not use (30 atoms): 17 s on 4 vCPUs (AMD EPYC).", "Our DFT code, r²SCAN+rVV10 single point, 2 runs (30 atoms): 13 s (12 k-points, spin-polarised) and 25 s (48 k-points) on 16 vCPUs.", "Our DFT code, r²SCAN+rVV10 single point (30 atoms, 8 k-points): 36 s on 4 vCPUs (Intel Xeon).", "Our DFT code, r²SCAN+rVV10 relaxation (30 atoms, 12 k-points, 5 steps): 29 s on 16 vCPUs (Intel Xeon).", "Our DFT code, r²SCAN+rVV10 single point with band energies, 3 runs (30 atoms, 16 k-points): from 33 s (bands at 25 k-points) to 49 s (bands at 20 k-points) on 16 vCPUs (Intel Xeon), summing to 1.9 min.", "Our DFT code, r²SCAN+rVV10+SOC single point with band energies (30 atoms, 8 k-points, bands at 11 k-points): 1.8 min on 16 vCPUs (Intel Xeon).", "Together these used 81 vCPU-minutes."]}}